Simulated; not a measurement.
{"formula": "CuCdGaS3", "space_group": "Cm", "property": "point defect", "of": {"defect": "N on S's site", "site": ["S", "2a", 0.1497, 0, 0.87]}, "method": {"name": "HSE06 supercell at one k-point, with the atoms held where r²SCAN left them after a search in PBEsol, and corrected for its size", "program": "VASP 6.6.1, with our DFT code for the band gap and the permittivities, our DFT code for the step to the valence-band top, and pydefect 0.10.1 for the correction", "known_error": "Only two deep acceptors' levels were checked, which were 0.06 and 0.13 eV deeper than measured; it binds localised holes less deeply than our study in r²SCAN, by up to 2 eV in the widest gaps. Any check of this hybrid's levels against measurement, here or in the notes, used r²SCAN's step from the supercell's highest filled level to the valence-band top. None was repeated with the hybrid's own step, which is used here. That step is calculated in our DFT code, and is taken to be the same in VASP."}, "notes": ["Only the nearest neighbours are listed, so longer bonds may be left out.", "A shallow level's depth isn't the hybrid's own, since the model takes its mass and permittivity from the study in r²SCAN.", "The remaining notes are on the crystal's structure and ground state.", "r²SCAN puts Cu's and Ag's filled d levels too high, so such a compound's gap is typically 0.6 to 1.1 eV too narrow, and can close."], "values": {"host_band_gap_eV": 1.42, "stable_charges": [0, -1], "further_charges_may_be_stable": true, "transition_levels": [{"charges": "0/-1", "above_valence_band_eV": 0.07, "below_conduction_band_eV": 1.35, "kind": "shallow acceptor"}]}, "structure": {"cell": {"a": 12.859, "b": 3.847, "c": 5.548, "beta": 115.39}, "sites": [["Cu", "2a", 0, 0, 0], ["Cd", "2a", 0.3315, 0, 0.3166], ["Ga", "2a", 0.6579, 0, 0.6318], ["S", "2a", 0.1497, 0, 0.87], ["S", "2a", 0.5075, 0, 0.2279], ["S", "2a", 0.8307, 0, 0.6121]], "relaxed_in": "r²SCAN", "starting_structure": "a calculated one, made by putting other elements into a structure from the Materials Project or the Crystallography Open Database and relaxing it with the learned potential PET-OMat"}, "ground_state": {"method": "r²SCAN", "program": "our DFT code", "energy_above_hull_meV_per_atom": 28, "magnetic_order": "none"}, "notes_on_the_results": {"notes": ["Charges from +1 to −1 were calculated, in a supercell of 48 atoms whose images lie 9.5 Å apart. There, at one mean-value k-point, away from Γ, VASP relaxed eleven defect structures with PBEsol, and then, with r²SCAN, the best at each charge that the defect held. A relaxation stops, often at its first step in the second functional, once it is predicted to gain under 4 meV more in the first or 8 meV in the second, and that gain is counted. One that runs out of steps may have up to 50 meV left. The size correction (after Kumagai and Oba) uses a static permittivity of 9.8 to 11.1 by axis. Of three sites it is on the one that is lowest at a charge of −1, by 0.28 and 0.53 eV in PBEsol. Its other charges were started only there, and on another site its levels may differ.", "VASP then ran HSE06 on three of the defect's structures and on the perfect cell, with the atoms held. Those are the states that were stable in r²SCAN or might become so, and the hybrid hasn't tested any other charge. The valence-band top is the perfect cell's highest level, moved by HSE06's own step from its k-point to the true top, and the gap of 1.4 eV is HSE06's by our DFT code. The step from the perfect cell's highest filled level to the valence-band top is 0.42 eV, by two HSE06 runs in our DFT code on r²SCAN's structures: the perfect supercell at its one k-point, and the crystal's own cell on a k-mesh. Having only one k-point shifts that level, usually downwards through the exact exchange, and counting the step from it cancels that error.", "As the Fermi level rises through the gap, the defect's charge goes from 0 to −1. (0/−1) is shallow: no deeper state of its hole was found, and a hydrogen-like model with a calculated band mass of 0.51 free-electron masses binds it by roughly 0.065 eV. No positive state was found to be stable in the gap (but no starting structure put a second hole into the first one's distortion).", "Counting from the valence-band top, the study from r²SCAN's energies, in the same gap, has (0/−1) at 0.17 eV. That study's energy at a charge of 0 isn't plain r²SCAN's, whose self-interaction tends to spread a carrier. The trapped hole's energy is taken from its orbital, as calculated in the same structure without that carrier.", "At a charge of −1, it has 2 Ga at 1.95 Å, 1 Cu at 2.01 Å and 1 Cd at 2.24 Å, where S had 1 Cu at 2.33 Å, 2 Ga at 2.36 Å and 1 Cd at 2.58 Å."]}, "run_times": {"this_property": ["Our DFT code, r²SCAN single point (6 atoms, 64 k-points): 9 s on 4 vCPUs (AMD EPYC).", "Our DFT code, HSE06 single point with band energies (6 atoms, 135 k-points, bands at 1 k-point): 70 s on 16 vCPUs (AMD EPYC).", "Our DFT code, r²SCAN single point with band energies (6 atoms, 144 k-points, bands at 4 k-points): 10 s on 4 vCPUs (AMD EPYC).", "Our DFT code, r²SCAN DFPT Γ-point phonons, permittivity and Born charges with their ground state (6 atoms, 320 k-points, further k-points of its own for the field's response): 63 s on 16 vCPUs (AMD EPYC).", "pydefect, finite-size charge corrections, 14 runs: 2 to 4 s each on 4 vCPUs, summing to 31 s.", "Our DFT code, HSE06 single point of the perfect supercell for the step to the valence-band top (48 atoms, 1 k-point): 30 s on 16 vCPUs (Intel Xeon).", "Our DFT code, HSE06 single point with band edges for the step to the valence-band top (6 atoms, 175 k-points): 12 s on 16 vCPUs (Intel Xeon).", "Its runs, timed or not, include those on the perfect crystal, and the semilocal search for the defect's structures."]}}